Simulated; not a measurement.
{"series": "Core levels after adsorption of HF on amorphous Al₂O₃", "what_changes": "how the surface is ended", "about": "These values are gathered from the members' own records, and the series may have further members that aren't given here. A pair of members is compared in the methods that have both. The methods disagree on it if two put it in opposite orders, each by more than any stated margin, and it's otherwise too close to tell if one is within that margin. Signs are counted likewise. A percentage is null where the mean size is within the margin. Agreement between methods doesn't show that they're right.", "quantities": [{"quantity": "F 1s binding energy from the clean face's vacuum level, in eV", "methods_and_checks": ["Plane-wave PAW DFT in VASP 6.6.1, as the difference of total energies with and without a core hole, corrected on a surface for the hole's periodic images. Each functional takes the same structure, which r²SCAN+rVV10 in our DFT code relaxed, mostly from a learned potential's proposal. Each element's binding energies are tied to one measured line, so the functionals' agreement on their size shows little, and it's their changes between members that test them. The runs have a frozen core, and on our test molecules r²SCAN's 2p shifts of Al, Si, P and S were on average 6 to 7% larger than all-electron PySCF's, by up to 0.6 eV, and some metals' were off by as large a share or more. A small shift whose initial- and final-state parts nearly cancel can be off by a larger one. A member with unlike atoms of an element gives the sort that its note names. Unless the quantity names an element, that atom can be of another element from one member to the next, as the one that binds comes first. Outside metals each face has its own zero, its vacuum level, so a change of binding energy between faces includes that of their potentials, and spectra wouldn't show it as it stands. Members can differ in their site and coverage, and their own records have the known errors."], "members": [{"member": "bare amorphous Al₂O₃", "note": "1s of F in HF, bonded to H, and to Al of the surface; its sort is unchecked against measurements", "r²SCAN": 692.58, "HSE06": 692.5, "PBEsol": 692.45}, {"member": "amorphous Al₂O₃ with 7.2 F per nm²", "note": "1s of F in HF, bonded to H, and to Al of the surface; its sort is unchecked against measurements", "r²SCAN": 694.22, "HSE06": 694.18, "PBEsol": 694.07}, {"member": "amorphous Al₂O₃ with 7.2 OH per nm²", "note": "1s of F in HF (which has no bond to the surface), bonded to H; its sort is unchecked against measurements", "r²SCAN": 690.38, "HSE06": 690.31, "PBEsol": 690.38}], "agreement": {"margin": 0.1, "all methods": {"on_each_member's_sign": {"agree": 3, "disagree": 0}, "on_each_pair's_order": {"agree": 3, "disagree": 0}}, "HSE06 against r²SCAN": {"on_each_member's_sign": {"agree": 3, "disagree": 0}, "on_each_pair's_order": {"agree": 3, "disagree": 0}, "mean_difference": -0.0633, "mean_absolute_difference_as_percent_of_the_mean_size": 0.0, "mean_absolute_difference_in_changes_between_members_as_percent_of_their_mean_size": 1.0}, "PBEsol against r²SCAN": {"on_each_member's_sign": {"agree": 3, "disagree": 0}, "on_each_pair's_order": {"agree": 3, "disagree": 0}, "mean_difference": -0.0933, "mean_absolute_difference_as_percent_of_the_mean_size": 0.0, "mean_absolute_difference_in_changes_between_members_as_percent_of_their_mean_size": 3.9}}}, {"quantity": "shift from free HF's F bonded to H, in eV", "methods_and_checks": ["Plane-wave PAW DFT in VASP 6.6.1, as the difference of total energies with and without a core hole, corrected on a surface for the hole's periodic images. Each functional takes the same structure, which r²SCAN+rVV10 in our DFT code relaxed, mostly from a learned potential's proposal. Each element's binding energies are tied to one measured line, so the functionals' agreement on their size shows little, and it's their changes between members that test them. The runs have a frozen core, and on our test molecules r²SCAN's 2p shifts of Al, Si, P and S were on average 6 to 7% larger than all-electron PySCF's, by up to 0.6 eV, and some metals' were off by as large a share or more. A small shift whose initial- and final-state parts nearly cancel can be off by a larger one. A member with unlike atoms of an element gives the sort that its note names. Unless the quantity names an element, that atom can be of another element from one member to the next, as the one that binds comes first. Outside metals each face has its own zero, its vacuum level, so a change of binding energy between faces includes that of their potentials, and spectra wouldn't show it as it stands. Members can differ in their site and coverage, and their own records have the known errors."], "members": [{"member": "bare amorphous Al₂O₃", "note": "1s of F in HF, bonded to H, and to Al of the surface; counted from free HF's F bonded to H; its sort is unchecked against measurements", "r²SCAN": -1.73, "HSE06": -1.81, "PBEsol": -1.86}, {"member": "amorphous Al₂O₃ with 7.2 F per nm²", "note": "1s of F in HF, bonded to H, and to Al of the surface; counted from free HF's F bonded to H; its sort is unchecked against measurements", "r²SCAN": -0.09, "HSE06": -0.13, "PBEsol": -0.24}, {"member": "amorphous Al₂O₃ with 7.2 OH per nm²", "note": "1s of F in HF (which has no bond to the surface), bonded to H; counted from free HF's F bonded to H; its sort is unchecked against measurements", "r²SCAN": -3.92, "HSE06": -4.0, "PBEsol": -3.93}], "agreement": {"margin": 0.1, "all methods": {"on_each_member's_sign": {"agree": 2, "disagree": 0, "too_close_to_tell": 1}, "on_each_pair's_order": {"agree": 3, "disagree": 0}}, "HSE06 against r²SCAN": {"on_each_member's_sign": {"agree": 2, "disagree": 0, "too_close_to_tell": 1}, "on_each_pair's_order": {"agree": 3, "disagree": 0}, "mean_difference": -0.0667, "mean_absolute_difference_as_percent_of_the_mean_size": 3.5, "mean_absolute_difference_in_changes_between_members_as_percent_of_their_mean_size": 1.0}, "PBEsol against r²SCAN": {"on_each_member's_sign": {"agree": 2, "disagree": 0, "too_close_to_tell": 1}, "on_each_pair's_order": {"agree": 3, "disagree": 0}, "mean_difference": -0.0967, "mean_absolute_difference_as_percent_of_the_mean_size": 5.1, "mean_absolute_difference_in_changes_between_members_as_percent_of_their_mean_size": 3.7}}}, {"quantity": "shift from the substrate's own line, of a surface atom that the species has changed, in eV", "methods_and_checks": ["Plane-wave PAW DFT in VASP 6.6.1, as the difference of total energies with and without a core hole, corrected on a surface for the hole's periodic images. Each functional takes the same structure, which r²SCAN+rVV10 in our DFT code relaxed, mostly from a learned potential's proposal. Each element's binding energies are tied to one measured line, so the functionals' agreement on their size shows little, and it's their changes between members that test them. The runs have a frozen core, and on our test molecules r²SCAN's 2p shifts of Al, Si, P and S were on average 6 to 7% larger than all-electron PySCF's, by up to 0.6 eV, and some metals' were off by as large a share or more. A small shift whose initial- and final-state parts nearly cancel can be off by a larger one. A member with unlike atoms of an element gives the sort that its note names. Unless the quantity names an element, that atom can be of another element from one member to the next, as the one that binds comes first. Outside metals each face has its own zero, its vacuum level, so a change of binding energy between faces includes that of their potentials, and spectra wouldn't show it as it stands. Members can differ in their site and coverage, and their own records have the known errors."], "members": [{"member": "bare amorphous Al₂O₃", "note": "2p3/2 of surface Al bonded to 4 O, and to F of the species; its sort is unchecked against measurements", "r²SCAN": 0.58, "HSE06": 0.6, "PBEsol": 0.55}, {"member": "amorphous Al₂O₃ with 7.2 F per nm²", "note": "2p3/2 of surface Al bonded to F and 4 O, and to F of the species; its sort is unchecked against measurements", "r²SCAN": 0.95, "HSE06": 0.94, "PBEsol": 0.87}], "agreement": {"margin": 0.1, "all methods": {"on_each_member's_sign": {"agree": 2, "disagree": 0}, "on_each_pair's_order": {"agree": 1, "disagree": 0}}, "HSE06 against r²SCAN": {"on_each_member's_sign": {"agree": 2, "disagree": 0}, "on_each_pair's_order": {"agree": 1, "disagree": 0}, "mean_difference": 0.005, "mean_absolute_difference_as_percent_of_the_mean_size": 2.0, "mean_absolute_difference_in_changes_between_members_as_percent_of_their_mean_size": 8.1}, "PBEsol against r²SCAN": {"on_each_member's_sign": {"agree": 2, "disagree": 0}, "on_each_pair's_order": {"agree": 1, "disagree": 0}, "mean_difference": -0.055, "mean_absolute_difference_as_percent_of_the_mean_size": 7.2, "mean_absolute_difference_in_changes_between_members_as_percent_of_their_mean_size": 13.5}}}]}